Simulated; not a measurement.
{"formula": "CsRb2IrCl6", "space_group": "Pmmn", "property": "relaxed structure and formation energy", "method": {"name": "r²SCAN+rVV10", "program": "dft"}, "notes": ["A learned potential took the relaxation's first steps, and DFT finished it. No distortion of lower symmetry was looked for, except any that an order of spins or orbitals brings, so the crystal may be unstable against one.", "The values with spin–orbit coupling rest on a further run, with no atom moved. All the others leave it out.", "The hull is built from a list of measured and predicted phases of these elements, in the same method. Most of those were relaxed by a learned potential and then loosely by DFT, which in a few left the potential's cell as it was.", "In our tests the cohesive energies of 22 transition metals missed by 0.4 eV per atom on average, and a compound carries its elements' errors in proportion.", "A label such as Cl1 counts that element's sites, in the structure's order.", "The formation energy is relative to bcc Cs, bcc Rb, fcc Ir and Cl₂ molecules.", "Our list of phases has no other structure of this formula, so none was compared.", "In our tests on compounds of Rh, Ir, Pd, Pt or Au with oxygen or a halogen, the gap in r²SCAN+rVV10 was typically 30 to 50% narrower than HSE06's, which may itself be too wide.", "With spin–orbit coupling a gap in r²SCAN+rVV10 is usually too narrow, so it needn't be nearer the real one than the gap without."], "structure": {"origin_choice": 2, "cell": {"a": 6.991, "b": 10.688, "c": 8.973}, "sites": [["Cs", "2a", 0.25, 0.25, 0.1671], ["Rb", "4e", 0.25, 0.0385, 0.6683], ["Ir", "2b", 0.25, 0.75, 0.3233], ["Cl", "4e", 0.25, 0.53, 0.3197], ["Cl", "4f", 0.5124, 0.25, 0.8621], ["Cl", "4f", 0.5171, 0.25, 0.4852]], "relaxed_in": "r²SCAN+rVV10", "before_relaxation": {"source": "a calculated one from the Alexandria database", "space_group": "Pmmn", "origin_choice": 2, "cell": {"a": 7.206, "b": 11.036, "c": 9.039}, "sites": [["Cs", "2a", 0.25, 0.25, 0.1723], ["Rb", "4e", 0.25, 0.0451, 0.6672], ["Ir", "2b", 0.25, 0.75, 0.3183], ["Cl", "4e", 0.25, 0.5347, 0.3155], ["Cl", "4f", 0.5159, 0.25, 0.8662], ["Cl", "4f", 0.5219, 0.25, 0.4906]]}}, "values": {"formation_energy_eV_per_atom": -1.688, "energy_above_hull_meV_per_atom": 53, "cohesive_energy_eV_per_atom": 3.48, "band_gap_eV": 2.36, "gap_is_direct": false, "least_direct_gap_eV": 2.38, "density_g_per_cm3": 3.51, "volume_Å3_per_atom": 33.52, "magnetic_order": "none", "formation_energy_with_spin_orbit_eV_per_atom": -1.694, "band_gap_with_spin_orbit_eV": 2.15, "least_direct_gap_with_spin_orbit_eV": 2.15, "dimensions_of_bonding": 3, "is_polar": false, "nearest_neighbours_Å": {"Ir–Cl": 2.35, "Rb–Cl": 3.21, "Cs–Cl": 3.29}, "neighbours": {"Cs": "6 Cl (4 at 3.29 and 2 at 3.41 Å)", "Rb": "9 Cl at 3.21 to 3.75 Å", "Ir": "6 Cl (4 at 2.35 and 2 at 2.37 Å) [IrCl₆ octahedron]", "Cl1": "1 Ir at 2.35 Å, 3 Rb (1 at 3.21 and 2 at 3.50 Å) and 1 Cs at 3.29 Å", "Cl2": "1 Ir at 2.35 Å, 1 Cs at 3.29 Å and 2 Rb at 3.39 Å", "Cl3": "1 Ir at 2.37 Å, 4 Rb (2 at 3.36 and 2 at 3.75 Å) and 1 Cs at 3.41 Å"}, "lowest_mixture_of_other_formulas": [{"formula": "Rb3IrCl6", "space_group": "P2_1/c", "share_of_atoms": 0.667, "formation_energy_eV_per_atom": -1.73, "structure_is_by_analogy": true}, {"formula": "Cs3IrCl6", "space_group": "C2/c", "share_of_atoms": 0.333, "formation_energy_eV_per_atom": -1.762, "structure_is_by_analogy": true}], "energy_above_that_mixture_meV_per_atom": 53}, "notes_on_the_results": {"notes": ["No moments survive from a start with parallel spins.", "The band gap is indirect, from Γ to the zone-boundary point k = (0.5, 0, 0.5). The least direct gap lies at the zone-boundary point k = (0.5, 0, 0.5). Here k is in the reciprocal axes of the conventional cell."], "on_the_method": {"known_error": "On compounds with a large volume per atom in our tests, it missed measured formation enthalpies by 0.06 eV per atom and volumes by 1.7% on average. Its competing phases and elements may have used any of our builds. Put on one zero, their energies agreed within 0.13 meV per atom in nine of ten, but about one magnetic run in fifty ended in another state."}}, "run_times": {"relaxation_and_ground_state": ["The learned potential PET-MAD, first guess at the structure, which DFT may not use (20 atoms): 11 s on 4 vCPUs (AMD EPYC).", "r²SCAN+rVV10 single point, 2 runs (20 atoms): 24 s (12 k-points) and 48 s (16 k-points, spin-polarised) on 4 vCPUs (Intel Xeon).", "r²SCAN+rVV10 single point (20 atoms, 72 k-points): 14 s on 16 vCPUs (Intel Xeon).", "r²SCAN+rVV10 relaxation (20 atoms, 16 k-points, 5 steps): 20 s on 16 vCPUs (Intel Xeon).", "r²SCAN+rVV10 single point with band energies, 2 runs (20 atoms, 16 k-points): 8 s (bands at 13 k-points) and 17 s (bands at 40 k-points) on 16 vCPUs (Intel Xeon).", "r²SCAN+rVV10+SOC single point with band energies, 2 runs (20 atoms, 12 k-points): 21 s (bands at 11 k-points) and 43 s (with a search for the band edges over many further k-points) on 16 vCPUs (Intel Xeon).", "Together these used 38 vCPU-minutes."]}}